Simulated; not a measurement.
{"formula": "La2Ni2O5", "space_group": "P4_2/m", "property": "band gap under pressure", "method": {"name": "r²SCAN+U (U = 2.4 eV on Ni), from cells of slightly less and more volume with the shape and atoms relaxed, at 0 K", "program": "dft", "known_error": "In our tests of r²SCAN on nine mostly stiff crystals without moments, the gap's dE/d ln V was on average 1.0 eV from the measured one and its dE/dP 7 meV per GPa, though a soft crystal's error per GPa can be many times that."}, "notes": ["The remaining notes are on the crystal's structure and ground state.", "In a compound of low-spin Fe, Co or Ni without moments, the gap in r²SCAN+U can be too wide as well as too narrow."], "caution": "The crystal's structure or ground state is in some doubt; see the notes after the results.", "structure": {"cell": {"a": 6.631, "c": 5.386}, "sites": [["La", "4j", 0.1089, 0.27, 0], ["Ni", "4j", 0.4124, 0.6734, 0], ["O", "2e", 0, 0, 0.25], ["O", "8k", 0.2233, 0.5879, 0.2443]], "relaxed_in": "r²SCAN+U (U = 2.4 eV on Ni)", "starting_structure": "a guess, made by putting other elements into another crystal's structure, and relaxing or resizing it with learned potentials"}, "values": {"gap_slope_with_pressure_meV_per_GPa": 12.1, "gap_slope_with_log_volume_eV": -1.76, "least_direct_gap_slope_with_log_volume_eV": -1.79, "hydrostatic_bulk_modulus_GPa": 146}, "ground_state": {"method": "r²SCAN+U", "program": "dft", "energy_above_hull_meV_per_atom": 148, "band_gap_eV": 1.91, "magnetic_order": "none"}, "notes_on_the_results": {"notes": ["With 2% less and more volume (steps of 0.02 in ln V), and the shape and atoms relaxed, the pressure changes by +3.06 and −2.76 GPa, which is a bulk modulus of 146 GPa. Each 1% of volume changes a by 0.37% and c by 0.27%.", "The r²SCAN+U gap changes by +36 meV when squeezed and by −35 meV when stretched, so dE/d ln V is −1.76 eV and dE/dP is 12.1 meV per GPa.", "The least direct gap changes by +36 meV when squeezed and by −35 meV when stretched, so its dE/d ln V is −1.79 eV and its dE/dP is 12.3 meV per GPa.", "The remaining notes are on the crystal's structure and ground state.", "Another structure of this formula, one from the Materials Project in space group Ima2, lies 72 meV per atom below the crystal.", "Another structure of this formula, one from the Materials Project in space group C2/c, lies 56 meV per atom below the crystal."]}, "run_times": {"this_property": ["r²SCAN+U relaxation in a fixed cell, 5 runs (18 atoms, 160 k-points): from 11 s (2 steps) to 19 s (5 steps) on 16 vCPUs (AMD EPYC), summing to 71 s.", "r²SCAN+U single point with band energies, 3 runs (18 atoms, 160 k-points): from 9 s (bands at 32 k-points) to 9 s (bands at 35 k-points) on 16 vCPUs (AMD EPYC), summing to 27 s.", "Together these used 26 vCPU-minutes."]}}